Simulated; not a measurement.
{"material": "amorphous Al₂Ba₂O₅ on Ge", "family": "amorphous insulators on silicon, germanium and other cubic channels", "design": {"channel": "Ge", "host": "Ba", "guest": "Al", "share": 0.5, "nitrogen": 0}, "what": "one periodic stack of amorphous Al₂Ba₂O₅ and Ge(001), with two interfaces", "formula": "Al28Ba28Ge88O86", "method": "A stack is periodic, with two abrupt interfaces on Ge(001), and has no native oxide, interlayer, hydrogen or fixed charge. The insulator has just enough extra anions to take the electrons of the faces' cut bonds. The insulator was melted and quenched between the faces by the learned potential PET-MAD, with every mass set to 25 u, under restraints that keep the channel whole, its back bonds free of anions, the anions apart and the film unpolarised. Then r²SCAN relaxed it for up to about eight steps at one k-point, with the channel's inner planes held, and lined up the two sides by the potentials at their atoms. The insulator's edges are medians over 6 cells of the glass alone, which PET-MAD quenched and r²SCAN relaxed. They are from PBE0 with 1/ε∞ of exact exchange, in one snapshot of PET-MAD's zero-point and 300 K vibrations. The channel's edges are HSE06's at r²SCAN's lattice, with the valence edge raised as spin–orbit coupling raises r²SCAN's. The code is our DFT code, but for the channel's lattice and spin–orbit shift and the glass's ε∞, which are VASP's.", "check_against_measurements": {"summary": "This method failed its check, against internal photoemission from one group on 12 channels and photoemission from seven groups on silicon. Between channels, a change in the insulator's conduction edge over the channel's valence edge was 0.68 eV off (root mean square), where 0.5 was allowed and predicting no change gives 0.70. A change of insulator was 0.69 eV off for electrons, against 0.64, and 0.87 for holes, against 0.92. Without silica, both were about twice as far off as predicting no change. Against internal photoemission, the conduction edges of insulators other than silica lay 0.5 eV too low on silicon, on average, and 0.5 eV too high on germanium. Barriers for holes were 0.7 eV too high on average, and Al₂O₃'s and HfO₂'s on silicon 0.9 to 2.3 eV too high. Nine of the alloy channels weren't compared, SiGe among them. The channel's gap, which the barrier for electrons subtracts, is unchecked, as are the density, the permittivity and the bonds.", "properties": {}}, "caveats": ["The potential feels no long-range field, and it sets where the ions near the interface end up, and so the interface's dipole. Melting eight pairs again in r²SCAN moved their mean barriers by up to 0.7 eV, and the standard errors leave that out.", "A stack has a gap if r²SCAN gives it over 0.3 eV at its one k-point. The others are averaged in, and the mean is unsound if they are the majority.", "By our own rule, a cell is partly crystallised if its cations' strongest Bragg peak is over half a perfect crystal's. Glassy ones have 0.15 to 0.4 of it, and some lie between.", "The hybrid's gaps of these glasses can miss those of real films by about 2 eV either way. Silica's is 9.9 eV against a measured 8.9 (Afanas'ev and Stesmans, 2000)."], "against_photoemission": "This very pair wasn't compared. In the check's Al₂O₃ on Ge, the insulator's conduction edge over the channel's valence edge is 0.58 eV above one group's measured value, and the barrier for holes is 0.48 eV above what follows from that group's gap of the insulator. This design may miss by another amount.", "this_stack": {"electron_barrier_ev": 2.718, "hole_barrier_ev": 2.218, "r2scan_gap_at_one_k_point_ev": 0.148}, "mean_of_all_stacks": {"electron_barrier_ev": 2.662, "hole_barrier_ev": 2.274, "percent_with_a_gap": 70.0}, "partly_crystallised": false, "strongest_bragg_peak_of_the_cations": 0.237, "mean_atom_of_the_channel_faces": {"bonds_to_insulator_anions": 1.938, "bonds_to_insulator_cations": 0.0, "bonds_along_the_face": 0.0, "share_with_under_four_bonds": 0.062}, "largest_force_left_ev_angstrom": 0.249, "quench_ps": 13.8, "structure_from_learned_potential": {"lattice_angstrom": [[11.361, 0.0, 0.0], [0.0, 11.361, 0.0], [0.0, 0.0, 36.304]], "sites_fractional": [["Ge", 0.027, 0.0175, 0.3919], ["Ge", 0.2458, 0.226, 0.3938], ["Ge", 0.01, 0.5233, 0.3894], ["Ge", 0.2278, 0.7435, 0.3965], ["Ge", 0.5327, 0.0192, 0.3986], ["Ge", 0.7447, 0.2254, 0.3936], ["Ge", 0.5167, 0.5274, 0.3938], ["Ge", 0.7448, 0.7367, 0.393], ["Ge", 0.1293, 0.3729, 0.3557], ["Ge", 0.3863, 0.1183, 0.355], ["Ge", 0.1296, 0.8762, 0.3525], ["Ge", 0.3722, 0.6331, 0.3556], ["Ge", 0.6287, 0.3762, 0.357], ["Ge", 0.8803, 0.1206, 0.3527], ["Ge", 0.6319, 0.8796, 0.3555], ["Ge", 0.8746, 0.6303, 0.3503], ["Ge", 0.0014, 0.2527, 0.3146], ["Ge", 0.2559, 0.0009, 0.3141], ["Ge", 0.0022, 0.7549, 0.313], ["Ge", 0.2522, 0.5013, 0.3154], ["Ge", 0.5026, 0.2526, 0.3156], ["Ge", 0.7523, 0.9991, 0.3138], ["Ge", 0.5005, 0.7557, 0.3156], ["Ge", 0.7491, 0.4977, 0.3142], ["Ge", 0.125, 0.125, 0.2738], ["Ge", 0.375, 0.375, 0.2738], ["Ge", 0.125, 0.625, 0.2738], ["Ge", 0.375, 0.875, 0.2738], ["Ge", 0.625, 0.125, 0.2738], ["Ge", 0.875, 0.375, 0.2738], ["Ge", 0.625, 0.625, 0.2738], ["Ge", 0.875, 0.875, 0.2738], ["Ge", 0.0, 0.0, 0.2347], ["Ge", 0.25, 0.25, 0.2347], ["Ge", 0.0, 0.5, 0.2347], ["Ge", 0.25, 0.75, 0.2347], ["Ge", 0.5, 0.0, 0.2347], ["Ge", 0.75, 0.25, 0.2347], ["Ge", 0.5, 0.5, 0.2347], ["Ge", 0.75, 0.75, 0.2347], ["Ge", 0.125, 0.375, 0.1956], ["Ge", 0.375, 0.125, 0.1956], ["Ge", 0.125, 0.875, 0.1956], ["Ge", 0.375, 0.625, 0.1956], ["Ge", 0.625, 0.375, 0.1956], ["Ge", 0.875, 0.125, 0.1956], ["Ge", 0.625, 0.875, 0.1956], ["Ge", 0.875, 0.625, 0.1956], ["Ge", 0.0, 0.25, 0.1565], ["Ge", 0.25, 0.0, 0.1565], ["Ge", 0.0, 0.75, 0.1565], ["Ge", 0.25, 0.5, 0.1565], ["Ge", 0.5, 0.25, 0.1565], ["Ge", 0.75, 0.0, 0.1565], ["Ge", 0.5, 0.75, 0.1565], ["Ge", 0.75, 0.5, 0.1565], ["Ge", 0.125, 0.125, 0.1174], ["Ge", 0.375, 0.375, 0.1174], ["Ge", 0.125, 0.625, 0.1174], ["Ge", 0.375, 0.875, 0.1174], ["Ge", 0.625, 0.125, 0.1174], ["Ge", 0.875, 0.375, 0.1174], ["Ge", 0.625, 0.625, 0.1174], ["Ge", 0.875, 0.875, 0.1174], ["Ge", 0.9986, 0.0027, 0.0796], ["Ge", 0.2492, 0.2576, 0.0742], ["Ge", 0.9978, 0.5051, 0.0754], ["Ge", 0.2437, 0.7551, 0.0777], ["Ge", 0.4911, 0.0056, 0.0785], ["Ge", 0.7535, 0.2523, 0.0783], ["Ge", 0.5057, 0.4908, 0.0792], ["Ge", 0.751, 0.7497, 0.0792], ["Ge", 0.1196, 0.3853, 0.0334], ["Ge", 0.3767, 0.1264, 0.0343], ["Ge", 0.1074, 0.8776, 0.0378], ["Ge", 0.3739, 0.6178, 0.0462], ["Ge", 0.6315, 0.3711, 0.0376], ["Ge", 0.8948, 0.1433, 0.0409], ["Ge", 0.6215, 0.8782, 0.0448], ["Ge", 0.8762, 0.6414, 0.0359], ["Ge", 0.0182, 0.2415, 0.9902], ["Ge", 0.2208, 0.0152, 0.9994], ["Ge", 0.9499, 0.8048, 0.9921], ["Ge", 0.2445, 0.5368, 0.9993], ["Ge", 0.5406, 0.2185, 0.996], ["Ge", 0.7498, 0.0144, 0.0134], ["Ge", 0.5107, 0.7305, 0.0099], ["Ge", 0.7335, 0.5246, 0.0004], ["Ba", 0.0018, 0.7573, 0.4665], ["Al", 0.1092, 0.1648, 0.7131], ["O", 0.5762, 0.2759, 0.7027], ["O", 0.1386, 0.1354, 0.9803], ["Al", 0.149, 0.7102, 0.6273], ["O", 0.9874, 0.7771, 0.9482], ["Al", 0.7778, 0.0483, 0.8357], ["O", 0.4937, 0.7808, 0.6507], ["O", 0.5943, 0.2749, 0.784], ["Ba", 0.1537, 0.3308, 0.6179], ["O", 0.3528, 0.5163, 0.8754], ["Al", 0.77, 0.9685, 0.7548], ["O", 0.6951, 0.6824, 0.6012], ["O", 0.0822, 0.8696, 0.8525], ["O", 0.9147, 0.4405, 0.5534], ["O", 0.0377, 0.8152, 0.6208], ["Al", 0.0444, 0.4144, 0.5263], ["O", 0.7992, 0.3429, 0.7424], ["O", 0.0573, 0.3097, 0.8736], ["Al", 0.8876, 0.3081, 0.7028], ["O", 0.7795, 0.4709, 0.9582], ["Al", 0.2849, 0.0704, 0.7792], ["O", 0.4396, 0.7744, 0.9689], ["O", 0.3595, 0.419, 0.511], ["O", 0.7914, 0.2592, 0.6672], ["Al", 0.3106, 0.3091, 0.541], ["Al", 0.5365, 0.0965, 0.8687], ["Al", 0.3439, 0.7989, 0.6453], ["O", 0.5026, 0.2793, 0.9536], ["Ba", 0.1523, 0.9602, 0.5788], ["O", 0.0002, 0.3286, 0.4872], ["O", 0.253, 0.929, 0.9602], ["Ba", 0.4919, 0.8076, 0.8004], ["Ba", 0.2885, 0.0314, 0.4671], ["O", 0.3935, 0.7755, 0.7406], ["Al", 0.0163, 0.4575, 0.8672], ["O", 0.2505, 0.9346, 0.8032], ["Ba", 0.4903, 0.5833, 0.9246], ["O", 0.3094, 0.9353, 0.6648], ["O", 0.1152, 0.5664, 0.615], ["O", 0.7021, 0.6559, 0.9055], ["Al", 0.2413, 0.6235, 0.8788], ["O", 0.0953, 0.7213, 0.7791], ["O", 0.7958, 0.956, 0.8738], ["O", 0.4565, 0.234, 0.8747], ["O", 0.762, 0.4086, 0.4867], ["O", 0.661, 0.8595, 0.7596], ["Ba", 0.5843, 0.7347, 0.4719], ["O", 0.2432, 0.8004, 0.4406], ["O", 0.1764, 0.0649, 0.7439], ["Ba", 0.4883, 0.1296, 0.5884], ["Ba", 0.4755, 0.5864, 0.7196], ["Al", 0.6493, 0.6291, 0.5578], ["O", 0.5961, 0.5671, 0.7854], ["Ba", 0.9616, 0.6799, 0.5645], ["Ba", 0.1537, 0.5056, 0.6968], ["O", 0.224, 0.6784, 0.833], ["Ba", 0.527, 0.3236, 0.4767], ["Ba", 0.5167, 0.958, 0.7027], ["Al", 0.1556, 0.8148, 0.815], ["O", 0.9428, 0.4906, 0.4317], ["Al", 0.7835, 0.4775, 0.5288], ["O", 0.2869, 0.1173, 0.6106], ["Ba", 0.342, 0.5933, 0.5595], ["O", 0.3707, 0.154, 0.6879], ["O", 0.6429, 0.1432, 0.9025], ["O", 0.8691, 0.4709, 0.883], ["O", 0.2188, 0.4772, 0.7813], ["Al", 0.4542, 0.4085, 0.6237], ["O", 0.8491, 0.9124, 0.7173], ["O", 0.4377, 0.057, 0.7724], ["O", 0.6176, 0.0662, 0.8273], ["O", 0.828, 0.9132, 0.9841], ["O", 0.3712, 0.1737, 0.5264], ["O", 0.6386, 0.4066, 0.8987], ["Ba", 0.4456, 0.4268, 0.8156], ["O", 0.2374, 0.7047, 0.6685], ["O", 0.6484, 0.1025, 0.986], ["O", 0.9807, 0.9623, 0.4339], ["O", 0.9558, 0.1749, 0.7175], ["O", 0.8471, 0.0017, 0.7949], ["O", 0.0077, 0.517, 0.8218], ["O", 0.0402, 0.926, 0.5188], ["Al", 0.5647, 0.2755, 0.9086], ["O", 0.3104, 0.2566, 0.4366], ["Al", 0.6699, 0.2616, 0.7415], ["O", 0.154, 0.3236, 0.5479], ["O", 0.1386, 0.1181, 0.4107], ["Al", 0.132, 0.5857, 0.8019], ["O", 0.6656, 0.4707, 0.5599], ["O", 0.6777, 0.1014, 0.7478], ["O", 0.628, 0.6342, 0.4059], ["O", 0.3677, 0.3943, 0.665], ["O", 0.2046, 0.6847, 0.9874], ["O", 0.2559, 0.2163, 0.7964], ["O", 0.6141, 0.626, 0.9907], ["Al", 0.644, 0.221, 0.6606], ["Ba", 0.8654, 0.2269, 0.9041], ["Ba", 0.2522, 0.3421, 0.9077], ["O", 0.6375, 0.074, 0.6494], ["O", 0.4613, 0.5018, 0.4379], ["Ba", 0.8788, 0.023, 0.6623], ["O", 0.6297, 0.1376, 0.4149], ["O", 0.6649, 0.6179, 0.6763], ["O", 0.3658, 0.3576, 0.5862], ["O", 0.8324, 0.2546, 0.4327], ["Ba", 0.0034, 0.1767, 0.7966], ["O", 0.1479, 0.3046, 0.7295], ["Ba", 0.2485, 0.9677, 0.8852], ["Al", 0.2843, 0.7755, 0.9565], ["O", 0.4921, 0.5558, 0.6193], ["O", 0.1166, 0.6287, 0.4083], ["O", 0.9618, 0.4244, 0.6819], ["Ba", 0.6514, 0.8983, 0.9208], ["Ba", 0.9422, 0.0947, 0.4867], ["Ba", 0.7781, 0.4615, 0.6268], ["O", 0.2847, 0.7364, 0.9102], ["Al", 0.8832, 0.3766, 0.4586], ["Al", 0.2485, 0.3338, 0.764], ["Al", 0.5882, 0.6675, 0.6365], ["Ba", 0.2283, 0.4705, 0.4584], ["Ba", 0.7643, 0.4327, 0.8119], ["O", 0.3822, 0.3622, 0.7414], ["O", 0.7879, 0.7768, 0.4369], ["O", 0.2727, 0.7772, 0.6021], ["Ba", 0.9216, 0.7551, 0.8813], ["O", 0.129, 0.1251, 0.667], ["O", 0.7745, 0.6371, 0.5259], ["O", 0.0968, 0.5565, 0.5144], ["O", 0.8296, 0.1957, 0.839], ["O", 0.1138, 0.5484, 0.8914], ["Ba", 0.7834, 0.6963, 0.7295], ["O", 0.4692, 0.9656, 0.8803], ["O", 0.4828, 0.961, 0.4401], ["O", 0.3155, 0.472, 0.963], ["Al", 0.2761, 0.0833, 0.6571], ["Al", 0.5692, 0.1211, 0.7848], ["Al", 0.4168, 0.2937, 0.6994], ["O", 0.5755, 0.3114, 0.6277], ["Ba", 0.1908, 0.8455, 0.7243], ["Al", 0.7515, 0.5118, 0.9109], ["O", 0.5271, 0.6864, 0.5358]]}, "structure_after_r2scan": {"lattice_angstrom": [[11.361, 0.0, 0.0], [0.0, 11.361, 0.0], [0.0, 0.0, 36.304]], "sites_fractional": [["Ge", 0.0191, 0.0114, 0.3895], ["Ge", 0.238, 0.218, 0.3935], ["Ge", 0.0106, 0.5224, 0.3867], ["Ge", 0.2293, 0.739, 0.394], ["Ge", 0.5325, 0.0191, 0.3981], ["Ge", 0.7473, 0.2244, 0.3919], ["Ge", 0.5157, 0.522, 0.3943], ["Ge", 0.7459, 0.7314, 0.3942], ["Ge", 0.1292, 0.3695, 0.3545], ["Ge", 0.3846, 0.1178, 0.3543], ["Ge", 0.1293, 0.874, 0.3508], ["Ge", 0.3749, 0.6286, 0.3544], ["Ge", 0.6288, 0.3744, 0.3565], ["Ge", 0.8789, 0.12, 0.3502], ["Ge", 0.6328, 0.877, 0.3557], ["Ge", 0.8729, 0.6301, 0.3489], ["Ge", 0.0013, 0.2519, 0.3137], ["Ge", 0.2554, 0.0004, 0.3136], ["Ge", 0.0014, 0.7538, 0.3123], ["Ge", 0.2517, 0.4999, 0.315], ["Ge", 0.5021, 0.2519, 0.3154], ["Ge", 0.7504, 0.9968, 0.3133], ["Ge", 0.5017, 0.7545, 0.3156], ["Ge", 0.7475, 0.4968, 0.3139], ["Ge", 0.125, 0.125, 0.2738], ["Ge", 0.375, 0.375, 0.2738], ["Ge", 0.125, 0.625, 0.2738], ["Ge", 0.375, 0.875, 0.2738], ["Ge", 0.625, 0.125, 0.2738], ["Ge", 0.875, 0.375, 0.2738], ["Ge", 0.625, 0.625, 0.2738], ["Ge", 0.875, 0.875, 0.2738], ["Ge", 0.0, 0.0, 0.2347], ["Ge", 0.25, 0.25, 0.2347], ["Ge", 0.0, 0.5, 0.2347], ["Ge", 0.25, 0.75, 0.2347], ["Ge", 0.5, 0.0, 0.2347], ["Ge", 0.75, 0.25, 0.2347], ["Ge", 0.5, 0.5, 0.2347], ["Ge", 0.75, 0.75, 0.2347], ["Ge", 0.125, 0.375, 0.1956], ["Ge", 0.375, 0.125, 0.1956], ["Ge", 0.125, 0.875, 0.1956], ["Ge", 0.375, 0.625, 0.1956], ["Ge", 0.625, 0.375, 0.1956], ["Ge", 0.875, 0.125, 0.1956], ["Ge", 0.625, 0.875, 0.1956], ["Ge", 0.875, 0.625, 0.1956], ["Ge", 0.0, 0.25, 0.1565], ["Ge", 0.25, 0.0, 0.1565], ["Ge", 0.0, 0.75, 0.1565], ["Ge", 0.25, 0.5, 0.1565], ["Ge", 0.5, 0.25, 0.1565], ["Ge", 0.75, 0.0, 0.1565], ["Ge", 0.5, 0.75, 0.1565], ["Ge", 0.75, 0.5, 0.1565], ["Ge", 0.125, 0.125, 0.1174], ["Ge", 0.375, 0.375, 0.1174], ["Ge", 0.125, 0.625, 0.1174], ["Ge", 0.375, 0.875, 0.1174], ["Ge", 0.625, 0.125, 0.1174], ["Ge", 0.875, 0.375, 0.1174], ["Ge", 0.625, 0.625, 0.1174], ["Ge", 0.875, 0.875, 0.1174], ["Ge", 0.9992, 0.0018, 0.0796], ["Ge", 0.251, 0.2546, 0.0744], ["Ge", 0.9977, 0.5043, 0.0751], ["Ge", 0.2442, 0.7534, 0.0777], ["Ge", 0.4927, 0.0029, 0.0783], ["Ge", 0.7541, 0.2509, 0.0782], ["Ge", 0.5059, 0.4903, 0.0796], ["Ge", 0.7511, 0.7477, 0.0783], ["Ge", 0.1191, 0.379, 0.034], ["Ge", 0.3753, 0.1205, 0.0334], ["Ge", 0.1068, 0.8751, 0.0374], ["Ge", 0.3725, 0.6139, 0.0455], ["Ge", 0.6282, 0.3673, 0.0372], ["Ge", 0.8941, 0.1407, 0.0402], ["Ge", 0.6193, 0.8739, 0.0429], ["Ge", 0.8744, 0.6376, 0.0336], ["Ge", 0.0192, 0.2357, 0.9894], ["Ge", 0.2189, 0.0089, 0.9984], ["Ge", 0.9524, 0.8048, 0.9906], ["Ge", 0.2438, 0.5277, 0.9992], ["Ge", 0.5401, 0.2117, 0.9956], ["Ge", 0.7504, 0.0099, 0.0123], ["Ge", 0.5081, 0.7235, 0.008], ["Ge", 0.7282, 0.5182, 0.9996], ["Ba", 0.0177, 0.7588, 0.4667], ["Al", 0.0961, 0.1563, 0.7104], ["O", 0.5617, 0.2502, 0.7007], ["O", 0.1362, 0.1272, 0.9781], ["Al", 0.1178, 0.6931, 0.6267], ["O", 0.9982, 0.7861, 0.9467], ["Al", 0.7572, 0.0217, 0.8369], ["O", 0.4664, 0.7425, 0.6495], ["O", 0.572, 0.2505, 0.7846], ["Ba", 0.1587, 0.3232, 0.6236], ["O", 0.3436, 0.5031, 0.874], ["Al", 0.7458, 0.9403, 0.7546], ["O", 0.6847, 0.6511, 0.6005], ["O", 0.0614, 0.8574, 0.8493], ["O", 0.894, 0.4326, 0.55], ["O", 0.0112, 0.8036, 0.6191], ["Al", 0.0322, 0.4145, 0.5272], ["O", 0.7709, 0.3234, 0.7438], ["O", 0.05, 0.2849, 0.8748], ["Al", 0.8654, 0.289, 0.7067], ["O", 0.7684, 0.4561, 0.9577], ["Al", 0.2698, 0.0545, 0.7756], ["O", 0.4343, 0.761, 0.9665], ["O", 0.3375, 0.4049, 0.5104], ["O", 0.7824, 0.2328, 0.6686], ["Al", 0.2928, 0.2944, 0.5414], ["Al", 0.5186, 0.0799, 0.8698], ["Al", 0.318, 0.7748, 0.6449], ["O", 0.4985, 0.2703, 0.953], ["Ba", 0.1383, 0.9448, 0.5771], ["O", 0.9992, 0.3353, 0.4848], ["O", 0.2505, 0.9185, 0.9599], ["Ba", 0.4583, 0.7866, 0.7963], ["Ba", 0.2857, 0.0231, 0.4713], ["O", 0.3616, 0.7661, 0.7356], ["Al", 0.0082, 0.4324, 0.8676], ["O", 0.2228, 0.9191, 0.798], ["Ba", 0.4843, 0.5656, 0.9238], ["O", 0.2896, 0.9161, 0.6618], ["O", 0.0703, 0.5522, 0.6154], ["O", 0.6995, 0.6356, 0.9044], ["Al", 0.23, 0.6071, 0.8787], ["O", 0.0795, 0.697, 0.7775], ["O", 0.7805, 0.9364, 0.876], ["O", 0.4439, 0.2195, 0.8747], ["O", 0.7557, 0.4115, 0.4808], ["O", 0.6297, 0.8384, 0.7568], ["Ba", 0.5925, 0.6947, 0.4769], ["O", 0.242, 0.7944, 0.4379], ["O", 0.1683, 0.0528, 0.7384], ["Ba", 0.4714, 0.1118, 0.5895], ["Ba", 0.4359, 0.5698, 0.7149], ["Al", 0.6024, 0.5837, 0.5624], ["O", 0.5643, 0.5625, 0.7785], ["Ba", 0.9084, 0.664, 0.5711], ["Ba", 0.0984, 0.517, 0.707], ["O", 0.2081, 0.6619, 0.8322], ["Ba", 0.5219, 0.3252, 0.485], ["Ba", 0.4955, 0.9391, 0.7011], ["Al", 0.136, 0.796, 0.8131], ["O", 0.9445, 0.4919, 0.4288], ["Al", 0.7621, 0.465, 0.5258], ["O", 0.263, 0.0976, 0.6078], ["Ba", 0.301, 0.5789, 0.5571], ["O", 0.3526, 0.1447, 0.6808], ["O", 0.6302, 0.1259, 0.9017], ["O", 0.861, 0.4413, 0.883], ["O", 0.2019, 0.4623, 0.7764], ["Al", 0.4574, 0.3909, 0.6189], ["O", 0.8322, 0.8889, 0.7183], ["O", 0.4214, 0.034, 0.7714], ["O", 0.5986, 0.0437, 0.8283], ["O", 0.8294, 0.9114, 0.9818], ["O", 0.3563, 0.1615, 0.5257], ["O", 0.63, 0.3895, 0.8959], ["Ba", 0.4312, 0.4139, 0.813], ["O", 0.2067, 0.6851, 0.6677], ["O", 0.6507, 0.0998, 0.9842], ["O", 0.9633, 0.9554, 0.4297], ["O", 0.9473, 0.1661, 0.7221], ["O", 0.8187, 0.9657, 0.796], ["O", 0.9986, 0.4893, 0.8216], ["O", 0.0843, 0.9453, 0.5075], ["Al", 0.556, 0.2604, 0.9077], ["O", 0.2968, 0.2544, 0.4358], ["Al", 0.6447, 0.2388, 0.7419], ["O", 0.1386, 0.322, 0.5498], ["O", 0.1276, 0.1126, 0.4089], ["Al", 0.1184, 0.5645, 0.8021], ["O", 0.6321, 0.431, 0.5494], ["O", 0.6589, 0.0787, 0.748], ["O", 0.6252, 0.6321, 0.4029], ["O", 0.3765, 0.3882, 0.6609], ["O", 0.1992, 0.6733, 0.9867], ["O", 0.2366, 0.2015, 0.7903], ["O", 0.6142, 0.624, 0.9881], ["Al", 0.6346, 0.1991, 0.6595], ["Ba", 0.8606, 0.1921, 0.9048], ["Ba", 0.2444, 0.3249, 0.9088], ["O", 0.6229, 0.053, 0.6474], ["O", 0.4629, 0.4964, 0.4383], ["Ba", 0.8633, 0.0005, 0.664], ["O", 0.6328, 0.1362, 0.4117], ["O", 0.6396, 0.5827, 0.6748], ["O", 0.3574, 0.3361, 0.5851], ["O", 0.842, 0.2561, 0.4288], ["Ba", 0.995, 0.1146, 0.7978], ["O", 0.1481, 0.2995, 0.7186], ["Ba", 0.2288, 0.9478, 0.8866], ["Al", 0.2773, 0.7634, 0.9558], ["O", 0.4974, 0.535, 0.6057], ["O", 0.1181, 0.6258, 0.4044], ["O", 0.9243, 0.4175, 0.688], ["Ba", 0.6329, 0.888, 0.924], ["Ba", 0.9627, 0.1055, 0.4814], ["Ba", 0.7799, 0.4411, 0.633], ["O", 0.2717, 0.7227, 0.9092], ["Al", 0.8821, 0.38, 0.456], ["Al", 0.2353, 0.3194, 0.7582], ["Al", 0.5741, 0.6414, 0.6351], ["Ba", 0.2149, 0.4622, 0.4582], ["Ba", 0.7615, 0.3818, 0.8165], ["O", 0.3733, 0.3452, 0.7381], ["O", 0.7934, 0.7584, 0.4381], ["O", 0.2451, 0.7542, 0.6016], ["Ba", 0.9086, 0.7393, 0.8838], ["O", 0.1057, 0.1063, 0.6648], ["O", 0.7358, 0.6191, 0.5274], ["O", 0.087, 0.556, 0.5148], ["O", 0.8194, 0.1661, 0.8383], ["O", 0.1039, 0.5288, 0.8905], ["Ba", 0.7317, 0.6507, 0.7369], ["O", 0.4486, 0.9522, 0.8823], ["O", 0.4802, 0.9644, 0.4389], ["O", 0.3094, 0.4623, 0.9618], ["Al", 0.2533, 0.0637, 0.6546], ["Al", 0.5519, 0.0965, 0.7855], ["Al", 0.4053, 0.2801, 0.6954], ["O", 0.5764, 0.2928, 0.6251], ["Ba", 0.1595, 0.8342, 0.7223], ["Al", 0.7444, 0.4903, 0.9101], ["O", 0.4951, 0.6577, 0.5363]]}, "definitions": "The barrier for holes is the channel's valence edge less the insulator's, and that for electrons is the insulator's conduction edge less the channel's. By our own rule, the glass's valence edge passes over one filled level for every 20 anions, which in oxides usually puts it 0.2 to 0.7 eV under the highest, and with nitrogen can put it further. Its conduction edge passes over up to as many empty levels that are spread over fewer than ten atoms.", "run_times": ["r²SCAN and HSE06 on the channel's crystal in our DFT code (8 atoms): 44 s on 16 vCPUs (Intel Xeon).", "melt, quench and vibrations of the glass with PET-MAD, 6 runs (108 atoms): 2,791 to 3,076 s each on 4 vCPUs (AMD EPYC).", "r²SCAN relaxation of the glass in our DFT code, 6 runs (108 atoms): 156 to 1,293 s each on 16 vCPUs (AMD EPYC, Intel Xeon).", "levels of the glass in our DFT code, once with HSE06 and twice with dielectric-dependent PBE0, 6 runs (108 atoms): 213 to 535 s each on 16 vCPUs (AMD EPYC, Intel Xeon).", "melt and quench of the insulator on the channel with PET-MAD, 10 runs (230 atoms): 974 to 2,464 s each on 16 vCPUs (AMD EPYC).", "r²SCAN relaxation of the stack in our DFT code, 10 runs (230 atoms): 240 to 545 s each on 16 vCPUs (AMD EPYC, Intel Xeon)."]}